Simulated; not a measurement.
{"formula": "Rb2TeI6", "space_group": "Fm-3m", "property": "refractive index and optical absorption", "method": {"name": "r²SCAN+rVV10 by independent particles, moved to HSE06's gap, without excitons, local fields, phonons or spin–orbit coupling", "program": "dft", "known_error": "In our tests on 54 crystals with direct gaps over 1.2 eV, it missed the refractive index measured below the gap by 3% on average, while Abbe numbers were about a quarter too high, and absorption near the edge was often only half the measured."}, "notes": ["The onsets share the error of HSE06's gap. In our tests on 150 semiconductors to which it gave 1 to 4 eV, HSE06 missed the measured gap by 0.3 eV on average, and was up to about 1 eV too narrow in ionic ones.", "The remaining notes are on the crystal's structure and ground state.", "The gap of a halide in r²SCAN+rVV10 is typically 25 to 35% too narrow, by our tests.", "With spin–orbit coupling a gap in r²SCAN+rVV10 is usually too narrow, so it needn't be nearer the real one than the gap without."], "caution": "Some of these results are doubtful; see the notes after them.", "structure": {"cell": {"a": 11.579}, "sites": [["Rb", "8c", 0.25, 0.25, 0.25], ["Te", "4a", 0, 0, 0], ["I", "24e", 0.2535, 0, 0]], "relaxed_in": "r²SCAN+rVV10", "starting_structure": "a calculated one from the Materials Cloud three-dimensional crystals database, as copied in the data set Massive Atomic Diversity"}, "values": {"refractive_index_at_long_wavelengths": 2.53, "electronic_permittivity": 6.4, "refractive_index_at_589_nm": 3.63, "abbe_number": null, "onset_of_direct_absorption_at_1_per_μm_eV": 2.1, "onset_above_band_gap_eV": 0.39, "onset_of_direct_absorption_at_10_per_μm_eV": 2.16, "direct_absorption_at_589_nm_per_μm": 3.1, "efficiency_of_an_ideal_solar_cell_0.5_μm_thick_by_direct_absorption_percent": 16.0}, "ground_state": {"method": "r²SCAN+rVV10", "program": "dft", "energy_above_hull_meV_per_atom": 11, "magnetic_order": "none"}, "notes_on_the_results": {"notes": ["Every transition is moved up by 0.33 eV, which makes the least direct gap 2.10 eV, as in HSE06. The band gap in HSE06 is 1.71 eV, and without phonons nothing is absorbed between the two.", "The transition across r²SCAN+rVV10's least direct gap, at L, is allowed: its Kane energy 2|p|²/m is 5.11 eV, as a mean over polarisations. That is summed over the 3 transitions within about 0.03 eV of the lowest.", "Up to 9 eV, the mean ε₂, smoothed, has peaks of 8.8 at 2.6 eV, 10 at 3.5 eV and 7.8 at 7.2 eV.", "Light of 589 nm lies above the direct gap, so the index there is the real part of a complex one, which we haven't tested and which can change fast with the wavelength. The index rises by 0.2934 from 656 to 486 nm, for an Abbe number of 9.0, which doesn't count, since the crystal absorbs at or near those wavelengths.", "Sunlight (AM1.5G) offers 22.2 mA/cm² above the band gap of 1.71 eV, of which a film 500 nm thick on a mirror, with no reflection at its front, absorbs 12.5 by direct transitions. With only the radiative loss of a perfect absorber with that gap, a film's efficiency would be 16.0%. With so indirect a gap a real film also absorbs with a phonon's help, as silicon does, and could be far more efficient.", "Spin–orbit coupling, which is left out, narrows the least direct gap by 0.29 eV, and may move the onsets by as much. The absorption at 589 nm could then be much stronger.", "The remaining notes are on the crystal's structure and ground state.", "The crystal lies 11 meV per atom above another structure of this formula, one built by analogy with a form of K₂TeI₆, in space group P2_1/c.", "Another structure of this formula, one from the Materials Project in space group P4/mnc, lies 9 meV per atom below the crystal."]}, "run_times": {"this_property": ["HSE06 single point (9 atoms, 4×4×4 k-mesh): 18 s on 16 vCPUs (AMD EPYC).", "r²SCAN+rVV10 single point with independent-particle optics, 2 runs (9 atoms, 4×4×4 k-mesh): 21 s (1 k-point for the optics, 21 empty bands) and 2.5 min (65 empty bands) on 4 vCPUs (AMD EPYC).", "Together these used 16 vCPU-minutes."]}}